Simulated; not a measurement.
{"formula": "La2RuGe", "space_group": "P2_1/m", "property": "electric field gradients and quadrupole couplings", "method": {"name": "r²SCAN", "program": "dft", "known_error": "In our tests on 74 crystals, 83 quadrupole couplings of various elements lay typically 10% from the measured ones, and within 25% four times in five, though small ones can be far off."}, "notes": ["The gradients are for atoms at rest. Vzz is the tensor's principal value of largest size. A coupling is the size of eQVzz/h, for the isotope's tabulated quadrupole moment Q (Stone, IAEA, INDC(NDS)-0833, 2021). A site's number counts its element's sites in the structure's order."], "caution": "Some of these results are doubtful; see the notes after them.", "structure": {"cell": {"a": 6.245, "b": 3.885, "c": 8.983, "beta": 110.06}, "sites": [["La", "2e", 0.1937, 0.25, 0.411], ["La", "2e", 0.72, 0.25, 0.9488], ["Ru", "2e", 0.1134, 0.25, 0.7844], ["Ge", "2e", 0.6604, 0.25, 0.2851]], "relaxed_in": "r²SCAN", "starting_structure": "a calculated one from the Alexandria database"}, "values": {"sites": {"La1": {"Vzz_1e21_V_per_m2": -7.75, "asymmetry": 0.73, "Vzz_axis": "at 65° to its shortest bond (to Ru)", "isotope": "139La", "quadrupole_coupling_size_MHz": 38.6, "highest_NQR_line_MHz": 7.8}, "La2": {"Vzz_1e21_V_per_m2": -7.56, "asymmetry": 0.81, "Vzz_axis": "at 50° to its shortest bond (to Ru)", "isotope": "139La", "quadrupole_coupling_size_MHz": 37.7, "highest_NQR_line_MHz": 7.51}, "Ru": {"Vzz_1e21_V_per_m2": -10.3, "asymmetry": 0.68, "isotope": "101Ru", "quadrupole_coupling_size_MHz": 114, "highest_NQR_line_MHz": 31.9}, "Ge": {"Vzz_1e21_V_per_m2": 4.06, "asymmetry": 0.49, "isotope": "73Ge", "quadrupole_coupling_size_MHz": 19.2, "highest_NQR_line_MHz": 3.15}}}, "ground_state": {"method": "r²SCAN", "program": "dft", "energy_above_hull_meV_per_atom": 97, "magnetic_order": "none"}, "notes_on_the_results": {"notes": ["At Ru and Ge, a coarser mesh of k-points may change the gradient by up to a quarter, or by 0.04 × 10²¹ V/m² where it is small.", "Where the asymmetry is near 1, Vzz's sign and axis say little."]}, "run_times": {"this_property": ["r²SCAN single point with electric field gradients, 2 runs (8 atoms): 18 s (864 k-points) and 20 s (1,936 k-points) on 16 vCPUs (AMD EPYC)."]}}